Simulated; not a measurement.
{"film": "Cu", "face": "Cu(111)", "precursor": "Cu(dmap)2", "co_reactants": ["N2O"], "abbreviations": {"Hdmap": "1-dimethylamino-2-propanol, C5H13NO", "dmap": "1-dimethylamino-2-propoxide, C5H12NO"}, "about": "A calculated cycle of thermal atomic layer deposition (ALD), in growth on one face of the film itself, so it says nothing of nucleation on another material. Its values are calculated, and use a measurement only where they say so. The precursor and the process may never have been tried, and volatility wasn't calculated. * marks an adsorbed species, (g) a gas and (s) a solid. Formulas show which atoms are joined, and no multiple bonds.", "caveat": "In rev-vdW-DF2's tests of this slab with Cl, CO and an adatom, a finer k-mesh than the energies' moved an energy of adsorption by up to 0.02 eV (1.4%), a wider cell (where the site was the same) by 0.03 eV (2.2%), and more held layers by 0.04 eV (3.0%), where the percentages are of those energies' mean size.", "series": ["Thermal ALD on Cu(111) with N2O, in which the metal's precursor changes", "Thermal ALD on Cu(111) from Cu(dmap)2, in which the co-reactant changes", "Thermal ALD from Cu(dmap)2 and N2O, in which the film or its face changes"], "conditions": "Cu(dmap)2 at 10 Pa for 2 s, then N2O at 100 Pa for 10 s, each followed by 5 s in vacuum.", "method": {"slab": "The slab was cut from the crystal at rev-vdW-DF2's lattice (a = 3.608 Å), and is 6.2 Å thick, with its lowest 50% of atoms held.", "dft": "Plane-wave PAW DFT in our DFT code. Each adsorbed fragment and each step was calculated alone on a slab about 11 to 14 Å wide. Learned potentials proposed poses and paths, and rev-vdW-DF2 gave the structures and the adsorbates' harmonic vibrations. r²SCAN+rVV10, optB88-vdW and RPBE are single points on those. optB88-vdW is close kin to rev-vdW-DF2, so their agreement shows little. RPBE has no dispersion, and can leave a molecule unbound on those structures, which acts as a false barrier to its landing, so its kinetics means little for bulky precursors.", "network": "The steps were listed by rule: the loss of each ligand, the scissions of small fragments, chosen transfers of H and of ligands, and the ways to volatile products. A step outside that list may be faster. A metal complex or silane that any of our cycles doses is taken only in the pose in which it lands, even where a step makes it on the face. Some have a form that is lower by 0.2 to about 2 eV, so such a step can be far too slow. A larger ligand breaks down only by the one or two routes that a rough search with the learned potential PET-MAD found easiest, and takes H in one order. That choice matters: for one Ru precursor, adding other cycles' carbon fragments cut the growth 7 to 600 times, and the precursor's own deposition thousands of times.", "rates": "Harmonic transition-state theory, on the adsorbates' own modes less a saddle's lowest, with those under 50 cm⁻¹ raised to that, and ideal gases with their full entropy. There's no tunnelling, and equivalent paths count once. Diffusion and a molecule's landing in its adsorbed state are assumed to have no barrier. An atom joins or leaves a solid, with no barrier, as a bare adatom. On a flat face a lone one usually lies well above the solid, so the last ligand may leave more easily at a real step or island. A metal atom can also do so with one of the face's O, as at a kink, and in a further run with one halogen. Either can give etching, which may or may not be real. Where DFT's layers of a compound film's own elements, or of Al or Zn, gather into islands, atoms also pass straight between those and the solids, which can speed etching as well as growth, though a step's values are a lone adatom's. Other atoms first have to leave theirs.", "simulation": "Our own mean-field rate equations, with 15 sites a nm² and nothing fitted to measurements, ran from the clean face for up to 100 cycles. Residues can go on building up for thousands, so even a growth that isn't marked as still changing may later fall, or stop. By-products never return, one with a metal, Si or B but no C or H leaves no faster than its vapour pressure in that functional allows (where it isn't also a reactant, and the calculated solids and 100 Pa of O2 can make it up; RPBE's is often many powers of ten above the others', and can give false etching), and the face keeps its structure. In a cycle, residues stay on top and block the face, and a solid that their chemical potentials favour is only noted. The precursor was also run by itself, on the steps that all its cycles on this face share, and once more with its metal's carbides, nitrides, oxides and phosphides free to grow and one atomic layer of the film within reach. Any carbon of its own can also become graphite, with no barrier, in a third such run, and in no other. In those three its own O, and its N except on a nitride, are crowded as its other fragments are. No other solid has a surface of its own, so the model can miss the growth of an oxide that ends a real window. The cycles ended sooner only where they repeated exactly, or were very slow to integrate. Any others are marked as still changing if their deposit varied by over 5% plus 0.005 atoms a nm² in the last 30, unless they swing. A swing's mean can depend on the time steps. Bare foreign adatoms that are under 1e-20 a site name no solid, unless the face also holds islands of them, or bare carbon chains.", "crowding": "A fragment's binding weakens as in DFT's layers of it, or of one with the same two or more atoms other than H, and steeply beyond the densest, which a small cell can make too sharp for a large ligand. Any other, and NH3, is raised by the layer's spreading pressure times its van der Waals footprint, and if it's volatile by at most its binding. Any attraction in DFT's layers is left out, unless single atoms gather into islands. A gas with a calculated vapour pressure counts as volatile above 1e-4 Pa, a sharp switch that can itself start or stop the growth. Only this cycle's own layers lend their curves, so another cycle on this face may crowd the same fragment differently. A molecule that may lie on top of the layer takes almost no room, so one that evaporates slowly can pile up past a layer. A metal complex's saddle is raised as its reactants are, and any other by the mean of its two sides. There are no hydrogen bonds between unlike species, so NH3 and H2O are hindered too much. In 5678 of our rev-vdW-DF2 calculations of a fragment or a saddle in a layer of another, made after this rule was chosen, the mean rise was 0.52 eV, and 0.80 eV by this rule, whose mean error was 0.50 eV (77% of the rises' mean size). 40% of those layers were of O, CO, Cl or F, and 75% on pure metals. A full layer can jam, since a step's products need their whole size in it, which can give a false lack of growth. Growth can be very sensitive to those sizes: making one residue 7% smaller cut one cycle's a hundredfold, and giving fragments that differ only in H their own sizes, in place of one, moved some onsets by over 200 K, in several functionals alike. The model also assumes that H crowds only H, that bare metal atoms crowd only each other, that a co-reactant's own O, N, halogen, Si, B, Al or Zn species crowd only each other (but for O beside a halide or oxide precursor), and that all the rest crowd each other. In DFT's layers those groups do crowd each other. The assumption stands in for a real layer's defects and for reactions on top of it, so the groups' amounts can add up to more than a real face holds. One further run has a single group. Where a layer was calculated in two cells, and its lone fragment binds more strongly in the wider one than in the narrower, that gain is left out, as is any smaller repulsion."}, "checks_against_measurements": ["This model missed our pass mark against published processes (70% of each outcome right, and temperatures within 50 K, better than guessing their median and 75% in order). So did an earlier version, whose cases guided its changes. It ran at its own doses, on flat faces, and is fitted to no case, but wasn't built blind to any. Growth counted, self-limited or not, at any temperature that the paper tried, unless one foreign solid stayed favoured. The figures are rev-vdW-DF2's. Its new cases are too few for a pass. Of 6 processes that grew the metal, it grew it in 3, but all of those are just old cases with one more dose. In 6 that grew an oxide or a nitride, it grew no metal, but nothing else either. For 7 precursors, its temperatures of decomposition were a mean 219 K from the published ones (42% of the absolute temperature; +162 K with its sign), or 120 K (23%; +40 K) if their carbon can become graphite, against 85 K for guessing their median. Many of the published ones are only upper bounds, and one is disputed. On the old cases, which are no test of the changes, it grew the metal in 19 of the 24 that did (RPBE in 4, and rev-vdW-DF2 in 2 if every adsorbate crowds every other), and wrongly in 3 of the 11 that didn't. It was off by 78 K (16%; +58 K) in 18 lowest reported temperatures of growth, against 47 K for guessing, and by 267 K (50%; +255 K) in 8 of decomposition, or 126 K (24%; +37 K) with graphite, against 86 K. Temperatures outside 50 to 650 °C count as those ends, and without graphite 9 of the 15 precursors didn't decompose below 650 °C. Most of the processes that grew the metal burn the ligands of Ru, Rh or Ir, and none confirms the model's growth from a chloride, or of a silicide or an aluminide.", "The model also missed our pass mark on published processes for Co, Cu, Ni, Pt, W and four nitrides, with no silicide or aluminide among them. They were listed beforehand, but the model was then changed after runs on closely related cycles, and a few weren't calculated. In rev-vdW-DF2 it grew the metal in 13 of 15 that did (7 if every adsorbate crowds every other, and 4 in RPBE), though two of those were only a Cu precursor's own decomposition. The count stayed at 13 until more of nitrogen's steps were added, which made it 14, but that came after these results had been seen, so the gain is no test. It grew the metal in just 2 of 12 more that had been set aside as poorer tests. It grew a conducting nitride in 2 of 10 that did, and only from 450 °C. Of 28 that gave an oxide, another nitride or nothing, it wrongly grew the conductor in 11 (4 with that crowding), and nothing in 14. With O₂ or O₃ as the only co-reactant, all 12 processes of Co, Cu, Ni and W really gave oxides, but it gave the metal in 7. It was off by a mean 122 K (23% of the absolute temperature; +89 K with its sign) in 11 lowest reported temperatures of growth, most of all on the nitrides, against 79 K for guessing their median. In 11 temperatures of decomposition, many only bounds and none on Cu or Ni, it was off by 264 K (51%; +264 K), or 135 K (26%; +84 K) with graphite, against 66 K. Those figures count as 650 °C the 2 that didn't grow below that, and the 7 that didn't decompose (1 with graphite).", "Against the tabulated enthalpies of 26 whole reactions of 12 precursors (halides, carbonyls and RuO₄), for each molecule of precursor, the mean absolute error was 1.57 eV (47% of the mean size) in rev-vdW-DF2, 1.59 (47%) in r²SCAN+rVV10, 1.94 (57%) in optB88-vdW and 1.76 (52%) in RPBE. Every one was too far uphill in every method, so the methods' spread doesn't show this error. VASP repeated three of them in all but RPBE, and was a further 0.05 to 0.36 eV uphill (2% to 13% of the error). In rev-vdW-DF2, 93 differences between them of over 0.3 eV (5.1 on average) were 15% off, and 95% had the right sign. So rev-vdW-DF2 missed our pass mark (0.5 eV and 15%). For 3 that burn two precursors' ligands, the mean absolute error was 5.53 eV (8.9% of the mean size) in rev-vdW-DF2, 4.46 (7.1%) in r²SCAN+rVV10, 5.67 (9.1%) in optB88-vdW and 4.88 (7.8%) in RPBE. So rev-vdW-DF2 missed our pass mark (the same).", "Against 15 barriers of small molecules on Ru, Rh, Ir and NiAl, derived from measurements (three are those of functionals that match molecular beams, one of them RPBE), the mean absolute error was 0.41 eV (46% of the mean size) in rev-vdW-DF2, 0.50 (55%) in r²SCAN+rVV10, 0.35 (39%) in optB88-vdW and 0.16 (18%) in RPBE. On average rev-vdW-DF2 put the 7 from the gas 0.56 eV (77%) too low, the 5 splittings on the surface 0.29 eV (31%) too low and the 3 recombinations 0.28 eV (22%) too high. In rev-vdW-DF2, 29 differences between them of over 0.2 eV (0.87 on average) were 58% off, and 86% had the right sign. So rev-vdW-DF2 missed our pass mark (0.2 eV and 25%, with differences under 50% off and 85% right in sign). RPBE met it. Trends between faces are barely tested. No measured case had a halogen, a precursor or a large ligand, or was on Mo or a silicide.", "Against 9 binding energies of H, O and small molecules on Ru, Rh and Ir, derived from measurements, the mean absolute error was 0.33 eV (29% of the mean size) in rev-vdW-DF2, 0.49 (43%) in r²SCAN+rVV10, 0.33 (29%) in optB88-vdW and 0.29 (25%) in RPBE. In rev-vdW-DF2, all of them were too strong. RPBE's error is mostly that of NH₃ and two alkanes, which it binds too weakly or not at all. In rev-vdW-DF2, 7 differences between them of over 0.2 eV (0.61 on average) were 25% off, and 100% had the right sign. So rev-vdW-DF2 missed our pass mark (0.2 eV and 25%, with differences under 50% off and 85% right in sign). Trends between faces are barely tested. No measured case had a halogen, a precursor or a large ligand, or was on Mo or a compound."], "this_network": {"fragments": 123, "steps": {"with a saddle": 232, "with no saddle on their lowest proposed path": 3, "with an estimated top": 1}, "layers": 18}, "how_steps_are_given": "Each functional's list is the reaction energy and the barrier (electronic, in eV), and log10 of the rate constant per second at 200, 300 and 400 °C. All are for the bare face, and count from reactants that lie apart, so crowding changes them. A rate is the constant times each reactant's coverage, and a landing's is for one site at its dose's pressure. The bonds and the prefactor are rev-vdW-DF2's, and the prefactor goes with the electronic barrier at 300 °C. The lists of fastest steps rank only scissions, chosen transfers and desorption, and not additions or most other reverse steps, which may be faster.", "cycle": {"simulation": "rev-vdW-DF2's at 50 °C", "outcome": "unlimited growth", "its last cycle's balance for each Cu atom, to two figures, without traces but with side reactions, which an endless supply of gas can make huge": "Cu(dmap)2(g) → Cu(s) + 0.32 Hdmap(g) + 1.7 CH3N(CH3)CH2C(CH3)O(g) + 0.68 H2(g)", "route": "One closed route along that cycle's net flows, for one unit of Cu. Others run beside it, so its net reaction needn't be the balance. On balance this route takes up no N2O.", "net": {"reaction": "Cu(dmap)2(g) → Cu(s) + Hdmap(g) + CH3N(CH3)CH2C(CH3)O(g)", "electronic energy, and free energy at 200, 300 and 400 °C with each gas at 1 bar, in eV": {"rev-vdW-DF2": [-0.6, -1.71, -1.93, -2.14], "r²SCAN+rVV10": [-0.34, -1.45, -1.67, -1.89], "optB88-vdW": [-0.47, -1.58, -1.8, -2.01], "RPBE": [-1.09, -2.2, -2.42, -2.64]}, "agreement": "The functionals agree on the sign at 300 °C, where they differ by up to 0.75 eV, or 38% of its mean size.", "by_other_methods": {"about": "Enthalpy at 298 K, partly from measurement. The gases and the solid's free atoms are in each method, in Gaussians, with rev-vdW-DF2's vibrations. The atoms condense by their elements' measured enthalpies of sublimation (CRC Handbook, 2000), and a compound forms from its elements in rev-vdW-DF2. It has no spin–orbit coupling, whose lowering of a heavy atom would put deposition further downhill. No rate or simulation uses it. Against the tabulated enthalpies of 12 reductions of gaseous halides and oxides by H₂, the mean absolute error was 0.46 eV (20% of the mean size) in ωB97M-V, 0.55 (23%) in ωB97M(2) and 0.35 (15%) in CCSD(T). So ωB97M-V missed our pass mark (0.5 eV and 15%). On the 26 reactions by which the slabs' methods were checked, the mean absolute error was 0.72 eV (21% of the mean size) in ωB97M-V, 0.85 (25%) in ωB97M(2) and 0.32 (9.4%) in CCSD(T). On the 3 that burn ligands, the mean absolute error was 1.68 eV (2.7% of the mean size) in ωB97M-V, 1.68 (2.7%) in ωB97M(2) and 0.32 (2.1%) in CCSD(T) (on the 1 that gave a value). No scored case had Rh or Ir.", "enthalpy_at_25_°C_eV": {"ωB97M-V": -0.47, "ωB97M(2)": -0.42}}}, "doses": [{"dose": "Cu(dmap)2", "sum": "Cu(dmap)2(g) → Cu(s) + Hdmap(g) + CH3N(CH3)CH2C(CH3)O(g)", "steps": [{"step": "Cu(dmap)2(g) → Cu(dmap)2*", "rev-vdW-DF2": [-2.25, 0.0, 3.7, 3.7, 3.6], "r²SCAN+rVV10": [-2.65, 0.0, 3.7, 3.7, 3.6], "optB88-vdW": [-2.51, 0.0, 3.7, 3.7, 3.6], "RPBE": [0.02, 0.02, -2.1, -1.9, -1.8]}, {"step": "Cu(dmap)2* → Cu(CH3N(CH3)CH2C(CH3)O)(dmap)* + H*", "rev-vdW-DF2": [0.14, 0.81, 6.4, 7.6, 8.5], "r²SCAN+rVV10": [0.08, 0.78, 6.6, 7.8, 8.7], "optB88-vdW": [0.21, 0.86, 5.8, 7.1, 8.1], "RPBE": [-0.06, 0.95, 4.8, 6.4, 7.4], "bonds_at_the_saddle": "C–H 1.72 Å", "log10_prefactor": 14.7}, {"step": "Cu(CH3N(CH3)CH2C(CH3)O)(dmap)* → Cu(dmap)* + CH3N(CH3)CH2C(CH3)O*", "note": "Its lowest proposed path had no saddle. Any further barrier is the height of a pose on that path over the lowest one.", "rev-vdW-DF2": [0.1, 0.14, 11.6, 11.9, 12.1], "r²SCAN+rVV10": [0.0, 0.1, 12.1, 12.5, 12.7], "optB88-vdW": [0.13, 0.13, 11.3, 11.6, 11.9], "RPBE": [0.32, 0.37, 9.3, 10.0, 10.5], "log10_prefactor": 13.2}, {"step": "CH3N(CH3)CH2C(CH3)O* → CH3N(CH3)CH2C(CH3)O(g)", "rev-vdW-DF2": [0.86, 0.86, 9.5, 10.9, 11.9], "r²SCAN+rVV10": [1.2, 1.2, 5.9, 8.0, 9.4], "optB88-vdW": [1.0, 1.0, 8.0, 9.7, 10.9], "RPBE": [-0.52, 0.0, 13.0, 13.1, 13.1], "log10_prefactor": 18.5}, {"step": "Cu(dmap)2* + H* → Cu(dmap)* + Hdmap*", "note": "Its top is the highest of several saddles.", "rev-vdW-DF2": [-0.18, 0.75, 6.0, 7.3, 8.2], "r²SCAN+rVV10": [-0.1, 0.9, 4.3, 5.9, 7.1], "optB88-vdW": [-0.13, 0.77, 5.6, 7.0, 8.0], "RPBE": [-0.28, 0.86, 4.8, 6.3, 7.4], "bonds_at_the_saddle": "Cu–O 1.95 Å, O–H 1.49 Å", "log10_prefactor": 13.8}, {"step": "Cu(dmap)* → Cu* + dmap*", "rev-vdW-DF2": [0.28, 0.6, 7.0, 8.0, 8.8], "r²SCAN+rVV10": [0.29, 0.63, 6.6, 7.7, 8.5], "optB88-vdW": [0.26, 0.57, 7.2, 8.2, 8.9], "RPBE": [0.52, 0.63, 6.7, 7.8, 8.5], "bonds_at_the_saddle": "Cu–N 3.01 Å", "log10_prefactor": 13.3}, {"step": "Cu(dmap)* + dmap* → Cu(dmap)2*", "rev-vdW-DF2": [0.47, 0.73, 5.4, 6.7, 7.6], "r²SCAN+rVV10": [0.74, 0.88, 3.7, 5.3, 6.5], "optB88-vdW": [0.4, 0.66, 6.1, 7.3, 8.1], "RPBE": [0.17, 0.76, 5.1, 6.4, 7.4], "bonds_at_the_saddle": "Cu–O 2.57 Å", "log10_prefactor": 13.1}, {"step": "Hdmap* → Hdmap(g)", "rev-vdW-DF2": [0.78, 0.78, 9.6, 10.9, 11.8], "r²SCAN+rVV10": [1.07, 1.07, 6.5, 8.4, 9.6], "optB88-vdW": [0.94, 0.94, 8.0, 9.5, 10.6], "RPBE": [-0.55, 0.0, 13.0, 13.1, 13.1], "log10_prefactor": 17.8}, {"step": "Cu* → Cu(s)", "reaction_energy_eV": {"rev-vdW-DF2": -0.81, "r²SCAN+rVV10": -0.97, "optB88-vdW": -0.76, "RPBE": -0.7}}]}]}, "competing_reactions": {"fastest_steps_of_each_reactant_and_ligand": {"Cu(dmap)2*": [{"step": "Cu(dmap)2* → Cu(dmap)* + dmap*", "rev-vdW-DF2": [-0.47, 0.26, 9.4, 9.9, 10.2], "r²SCAN+rVV10": [-0.74, 0.14, 10.6, 10.9, 11.1], "optB88-vdW": [-0.4, 0.27, 9.3, 9.8, 10.2], "RPBE": [-0.17, 0.59, 5.8, 6.9, 7.7], "bonds_at_the_saddle": "Cu–O 2.57 Å", "log10_prefactor": 12.1}, {"step": "Cu(dmap)2* → Cu(CH3N(CH3)CH2C(CH3)O)(dmap)* + H*", "values": "as above"}, {"step": "Cu(dmap)2* + O* → Cu(CH3N(CH3)CH2C(CH3)O)(dmap)* + OH*", "rev-vdW-DF2": [-0.42, 0.83, 6.2, 7.5, 8.5], "r²SCAN+rVV10": [-0.42, 0.98, 4.7, 6.2, 7.3], "optB88-vdW": [-0.37, 0.86, 5.9, 7.3, 8.2], "RPBE": [-0.64, 0.86, 6.0, 7.3, 8.2], "bonds_at_the_saddle": "C–H 1.45 Å, H–O 1.15 Å", "log10_prefactor": 14.8}, {"step": "Cu(dmap)2* → Cu(dmap)2(g)", "rev-vdW-DF2": [2.25, 2.25, -5.4, -1.3, 1.5], "r²SCAN+rVV10": [2.65, 2.65, -9.7, -4.8, -1.5], "optB88-vdW": [2.51, 2.51, -8.2, -3.6, -0.4], "RPBE": [-0.02, 0.0, 13.0, 13.1, 13.1], "log10_prefactor": 18.4}], "N2O*": [{"step": "N2O* → N2O(g)", "rev-vdW-DF2": [0.15, 0.15, 12.8, 12.9, 13.0], "r²SCAN+rVV10": [0.22, 0.22, 12.1, 12.3, 12.5], "optB88-vdW": [0.2, 0.2, 12.3, 12.5, 12.6], "RPBE": [-0.1, 0.0, 13.0, 13.1, 13.1], "log10_prefactor": 14.3}, {"step": "N2O* → N2* + O*", "rev-vdW-DF2": [-1.95, 0.28, 8.3, 8.7, 9.0], "r²SCAN+rVV10": [-2.28, 0.14, 9.8, 10.0, 10.1], "optB88-vdW": [-2.05, 0.26, 8.5, 8.9, 9.2], "RPBE": [-1.7, 0.76, 3.2, 4.5, 5.4], "bonds_at_the_saddle": "N–O 1.31 Å", "log10_prefactor": 11.2}, {"step": "N2O* → NO* + N*", "rev-vdW-DF2": [0.86, 1.39, -3.2, -0.8, 0.9], "r²SCAN+rVV10": [0.58, 1.24, -1.7, 0.4, 2.0], "optB88-vdW": [0.89, 1.41, -3.4, -1.0, 0.8], "RPBE": [1.51, 1.96, -9.3, -5.8, -3.4], "bonds_at_the_saddle": "N–N 2.27 Å", "log10_prefactor": 11.4}], "dmap*": [{"step": "dmap* → CH3N(CH3)CH2C(CH3)O* + H*", "rev-vdW-DF2": [0.72, 1.18, 2.8, 4.7, 6.1], "r²SCAN+rVV10": [0.82, 1.28, 1.8, 3.8, 5.3], "optB88-vdW": [0.74, 1.22, 2.4, 4.4, 5.8], "RPBE": [0.42, 1.1, 3.7, 5.4, 6.7], "bonds_at_the_saddle": "C–H 1.68 Å", "log10_prefactor": 15.1}]}, "the_precursor_alone": {"about": "One dose and purge of the precursor on the clean face at 400 °C, in rev-vdW-DF2's simulation.", "gases_given_off_less_taken_up_per_nm2": {"CH3N(CH3)CH2C(CH3)O(g)": 250000, "Cu(dmap)2(g)": -120000, "H2(g)": 120000, "Hdmap(g)": 360}, "left_on_each_nm2": {}, "one_of_its_routes": "Cu(dmap)2(g) → Cu(s) + 2 CH3N(CH3)CH2C(CH3)O(g) + H2(g)", "steps": [{"step": "Cu(dmap)2(g) → Cu(dmap)2*", "values": "as above"}, {"step": "Cu(dmap)2* → Cu(dmap)* + dmap*", "values": "as above"}, {"step": "Cu(dmap)* → Cu* + dmap*", "values": "as above"}, {"step": "dmap* → CH3N(CH3)CH2C(CH3)O* + H*", "times": "2", "values": "as above"}, {"step": "CH3N(CH3)CH2C(CH3)O* → CH3N(CH3)CH2C(CH3)O(g)", "times": "2", "values": "as above"}, {"step": "2 H* → H2*", "rev-vdW-DF2": [0.37, 0.91, 4.5, 6.2, 7.4], "r²SCAN+rVV10": [0.67, 1.01, 3.6, 5.4, 6.7], "optB88-vdW": [0.27, 0.94, 4.3, 6.0, 7.2], "RPBE": [0.19, 0.94, 4.3, 6.0, 7.2], "bonds_at_the_saddle": "H–H 1.00 Å", "log10_prefactor": 14.2}, {"step": "H2* → H2(g)", "rev-vdW-DF2": [0.04, 0.04, 11.2, 11.1, 11.0], "r²SCAN+rVV10": [0.05, 0.05, 11.1, 11.1, 11.0], "optB88-vdW": [0.05, 0.05, 11.1, 11.0, 11.0], "RPBE": [-0.02, 0.0, 11.9, 11.6, 11.5], "log10_prefactor": 11.4}, {"step": "Cu* → Cu(s)", "values": "as above"}]}, "by_thermodynamics": {"about": "Each reactant's most favourable overall reaction by itself or with the film, whatever its rate, among the calculated solids and this network's gases, by rev-vdW-DF2's free energy at 300 °C.", "Cu(dmap)2": {"reaction": "Cu(dmap)2(g) → Cu(s) + 3 C(s) + CO2(g) + N2(g) + 6 CH4(g)", "electronic energy, and free energy at 200, 300 and 400 °C with each gas at 1 bar, in eV": {"rev-vdW-DF2": [-3.91, -9.41, -10.43, -11.43], "r²SCAN+rVV10": [-3.74, -9.24, -10.25, -11.26], "optB88-vdW": [-3.98, -9.49, -10.5, -11.51], "RPBE": [-5.63, -11.13, -12.14, -13.15]}, "agreement": "The functionals agree on the sign at 300 °C, where they differ by up to 1.89 eV, or 17% of its mean size."}, "N2O": {"reaction": "2 Cu(s) + N2O(g) → Cu2O(s) + N2(g)", "electronic energy, and free energy at 200, 300 and 400 °C with each gas at 1 bar, in eV": {"rev-vdW-DF2": [-1.69, -1.74, -1.75, -1.75], "r²SCAN+rVV10": [-1.89, -1.95, -1.95, -1.96], "optB88-vdW": [-1.97, -2.03, -2.03, -2.04], "RPBE": [-1.39, -1.45, -1.45, -1.46]}, "agreement": "The functionals agree on the sign at 300 °C, where they differ by up to 0.58 eV, or 32% of its mean size."}}, "decomposition_in_the_gas": {"method": "Single points in Gaussian bases in our DFT code, on PBE0-D3(BJ) structures, for the single steps that a search with the learned potential OrbMol-v2 found likeliest. Saddles have transition-state theory's rates, and bonds that break without one a ceiling, from rejoining at every collision. The rates are for 10 Pa of the vapour in 100 Pa of N2, and are forward ones alone, so less is lost where the products rejoin. Surfaces, chains and routes of several steps aren't counted, and can be far faster. Against 5 measured rates of silanes' and aluminium alkyls' eliminations at high pressure, the rates were off by a mean factor of 18.1 in ωB97M-V, 19.8 in PBE0-D3(BJ) and 86.0 in r²SCAN-D4. As free-energy barriers, in ωB97M-V, 8 differences between them of over 0.2 eV (0.68 on average) were 29% off, and 100% had the right sign. So ωB97M-V missed our pass mark (tenfold, with differences under 50% off and 85% right in sign). No transition metal's rate was checked, nor the slowing at low pressure. These rates aren't in the simulation.", "Cu(dmap)2": {"fastest_at_400_°C": "Cu(dmap)2 → CuH(dmap) + CH3N(CH3)CH2C(CH3)O", "log10 of the calculated channels' forward rate per second at 200, 300 and 400 °C": {"ωB97M-V": [-3.4, -0.4, 1.7], "PBE0-D3(BJ)": [-2.5, 0.4, 2.4], "r²SCAN-D4": [-1.3, 1.3, 3.2], "ωB97M(2)": [-3.2, -0.2, 1.9]}}, "N2O": {"fastest_at_400_°C": "N2O → N2 + O", "doubts": ["Some of these results are doubtful; see the notes after them."], "log10 of a ceiling on the calculated channels' forward rate per second at 200, 300 and 400 °C": {"ωB97M-V": [-8.2, -5.2, -3.2], "PBE0-D3(BJ)": [-12.3, -8.5, -5.9], "r²SCAN-D4": [-14.2, -10.2, -7.3], "ωB97M(2)": [-8.5, -5.5, -3.4], "CCSD(T)": [-7.4, -4.6, -2.6]}, "notes_on_the_results": {"doubts": ["The fastest channel, N2O → N2 + O, needs a change of spin, so its real rate may be lower by many powers of ten."]}}}}, "simulated_growth": {"about": "Simulated every 25 °C. Growth is the metal's atoms a nm² in the last cycle, and counts from 0.15. It's unlimited, as in chemical vapour deposition, if it's over 30 or if a dose of the precursor by itself still deposits over a quarter as much after 200 to 1,900 s of it, on the shared steps, which lack any traps or routes that this cycle's add. That deposit may then still be changing, by tenfold or more. What one reactant deposits otherwise is named at about that share, and etching is a net loss of the metal. Such rates assume an endless supply of gas. Self-limited growth needn't be saturated, since the cycle may clear the residues that stop a reactant by itself. A window is where growth is self-limited, the metal's share of the deposit is within 9 at.% of the film's, the precursor doesn't go on depositing with its residues, and no foreign solid is named. One is named only if it's favoured at the end of every dose (in unlimited growth, of the precursor's), among the elements and the incomplete set of compounds, nearly all binary, that were calculated. The face also has to hold over one atom a nm² of each of its foreign elements, even if only in whole ligands, so a solid may be favoured within a window too. Of several, the one that gains most for each of its atoms is named, though another may be more stable. Where the cycles swing, and no solid passes that test in all of them, one that passes it in over half of them is named. All four functionals put every checked deposition from a halide, a carbonyl or RuO4 too far uphill, by about half of its enthalpy's mean size, so a lack of growth, or etching, may be false even where they agree.", "doubt": "Published ALD with this precursor runs at 80 to 175 °C, so any deposition by itself there, and the unlimited growth that follows from it, are probably false. As the precursor lands, a ligand already lets go of much of its hold on the metal, so its binding includes that, and its first barriers aren't those of the whole molecule. Whether a search finds such a form is partly chance, and can make similar precursors' binding differ by over 2 eV. The precursor's carbon has no sink in the model's main runs, so any that stays shuts the face, and limits the growth by assumption. A lack of deposition by the precursor alone, or a window's upper end, is therefore no sign that it's stable. In the other limit, if its carbon can also become graphite with no barrier, which may be too easy, the precursor alone first goes on depositing at 50 °C in rev-vdW-DF2. Only bare C atoms and chains become graphite, so any other fragments can jam the face, and delay that by over 100 K. Near or below the simulated amounts of O*, DFT's layers rebuild the face or react, so their saturation is unsure, and a real face may go on reacting.", "rev-vdW-DF2": {"outcomes": {"50 °C": "unlimited growth", "75 °C": "no growth of Cu, with solid C favoured", "100 °C": "unlimited growth, with solid C favoured", "125 to 350 °C": "unlimited growth", "375 °C": "unlimited growth, with solid C favoured", "400 to 650 °C": "unlimited growth"}, "°C": [100, 150, 200, 250, 300, 350, 400], "Cu in a cycle": [230, 2500, 14000, 64000, 130000, 130000, 120000], "Cu from the precursor alone, with no sink for its carbon": [1000, 2500, 14000, 65000, 130000, 130000, 120000], "Cu from the precursor alone, if its residues can form solids, and its carbon graphite, with no barrier": [1000, 2500, 14000, 65000, 130000, 130000, 120000], "still_changing_in_the_last_cycle": "75 to 100 °C", "earlier_cycles_that_did_grow_where_the_last_doesn't,_if_ten_or_more": {"75 °C": 21}, "C left in broken ligands by its first dose": [0, 0, 0, 0, 0, 0, 0]}, "r²SCAN+rVV10": {"outcomes": {"50 °C": "no growth of Cu, with solid CuO favoured", "75 to 125 °C": "no growth of Cu, with solid C favoured", "150 to 175 °C": "unlimited growth, with solid C favoured", "200 to 250 °C": "unlimited growth", "275 to 650 °C": "unlimited growth, with solid C favoured"}, "°C": [100, 150, 200, 250, 300, 350, 400], "Cu in a cycle": [0, 0.91, 5200, 21000, 79000, 130000, 120000], "Cu from the precursor alone, with no sink for its carbon": [330, 760, 5400, 22000, 82000, 130000, 120000], "Cu from the precursor alone, if its residues can form solids, and its carbon graphite, with no barrier": [330, 760, 5400, 22000, 82000, 130000, 120000], "C left in broken ligands by its first dose": [0, 0.13, 0.042, 0.024, 0.014, 0.0089, 0.43], "at_125_°C_where_the_cycles_give_no_growth": {"left_on_each_nm2": {"O*": 5.3, "CH2C(O)CHNCHO*": 1.2, "CuO(dmap)*": 1.2, "NCO*": 0.63}, "most_limiting_step": "None was confirmed. Making CH2C(O)CHNCHO* → OCHNCHCO* + CH2* ten times faster both ways raises the growth a few cycles later from 0.0044 to 14, the most of 2 tried that pile up no residue, but that gain fades. Over the last 20 of 200 more cycles the mean growth is 0.0011 with that haste, and 0.0026 without. No other step was followed so long."}}, "optB88-vdW": {"outcomes": {"50 °C": "unlimited growth", "75 to 125 °C": "unlimited growth, with solid C favoured", "150 to 375 °C": "unlimited growth", "400 °C": "unlimited growth, with solid C favoured", "425 to 650 °C": "unlimited growth"}, "°C": [100, 150, 200, 250, 300, 350, 400], "Cu in a cycle": [0.47, 910, 8200, 37000, 120000, 130000, 120000], "Cu from the precursor alone, with no sink for its carbon": [88, 910, 8300, 38000, 120000, 130000, 120000], "Cu from the precursor alone, if its residues can form solids, and its carbon graphite, with no barrier": [88, 910, 8300, 38000, 120000, 130000, 120000], "C left in broken ligands by its first dose": [0, 0, 0, 0, 0, 0, 0]}, "RPBE": {"outcomes": {"50 to 650 °C": "no growth of Cu"}, "°C": [100, 150, 200, 250, 300, 350, 400], "Cu in a cycle": [0, 0, 0, 0, 0, 0, 0], "Cu from the precursor alone, with no sink for its carbon": [0, 0, 0, 0, 0, 0, 0], "Cu from the precursor alone, if its residues can form solids, and its carbon graphite, with no barrier": [0, 0, 0, 0, 0, 0, 0], "C left in broken ligands by its first dose": [0, 0, 0, 0, 0, 0, 0], "at_400_°C_where_the_cycles_give_no_growth": {"left_on_each_nm2": {"O*": 0.52}, "most_limiting_step": "The face is still slowly filling with O, of which the doses remove less than they bring."}}, "rev-vdW-DF2, if every adsorbate crowds every other": {"50 °C": "no growth of Cu", "75 °C": "unlimited growth", "100 to 175 °C": "unlimited growth, with solid C favoured", "200 to 325 °C": "unlimited growth", "350 °C": "no growth of Cu, with solid CuO favoured", "375 to 400 °C": "no growth of Cu, with solid Cu2O favoured", "425 to 650 °C": "unlimited growth"}}, "one_simulated_cycle": {"about": "Cycle 100 of rev-vdW-DF2's simulation at 50 °C, on each nm². Only the largest amounts are given.", "doses": [{"dose": "Cu(dmap)2", "gases_given_off_less_taken_up": {"CH3N(CH3)CH2C(CH3)O(g)": 2400, "Cu(dmap)2(g)": -1400, "H2(g)": 980, "Hdmap(g)": 460, "H2O(g)": 4.7}, "left_after_its_purge": {"dmap*": 2.0, "H*": 0.87, "CH2C(O)CHNCHO*": 0.072}}, {"dose": "N2O", "gases_given_off_less_taken_up": {"N2O(g)": -4.7, "N2(g)": 4.7, "H2(g)": 0.37, "CH3N(CH3)CH2C(CH3)O(g)": 0.21, "H2O(g)": 0.034}, "left_after_its_purge": {"O*": 4.5, "dmap*": 1.5, "H*": 0.28, "CuO(dmap)*": 0.22, "CH2C(O)CHNCHO*": 0.073}}]}, "simulated_window_up_to_400_°C": {"rev-vdW-DF2": "none", "r²SCAN+rVV10": "none", "optB88-vdW": "none", "RPBE": "none", "agreement": "No functional has one.", "rev-vdW-DF2, if every adsorbate crowds every other": "none"}}